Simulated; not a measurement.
{"property": "how strain changes a point defect's energies", "host": "L1₂ Al3Sc", "formula": "Al3Sc", "defect": "Cd on a site of Sc", "symbol": "Cd_Sc", "method": "Plane-wave PAW DFT, in a supercell of 108 sites with 6×6×6 k-points, Methfessel–Paxton smearing of 0.2 eV and the defect's own symmetry, at 0 K and without vibrations, dispersion or spin–orbit coupling. It started on that site and was rattled and relaxed, and no other site was searched. PBEsol relaxed the atoms to 0.005 eV/Å without strain, and to 0.01 at each strain of the series. r²SCAN and RPBE each moved the atoms again, without strain. Each method has its own lattice and elastic constants, and its cutoff's middle is 390 eV in PBEsol, 450 eV in r²SCAN and 390 eV in RPBE. Each relaxed cell was searched for lower electronic states of that symmetry. A strained one starts from the unstrained structure and magnetic order, so another form may come lower under strain. Dipoles come from the stress less the perfect supercell's, averaged over the defect's own symmetry.", "known_error": "On about 4×4×4 k-points the main method (PBEsol, or RPBE in Fe, Co and Ni) missed 63 measured volumes of solutes and vacancies in elemental metals by just over 25% of their mean size on average, with every clear sign right, which narrowly fails a mark that was set beforehand. It was worst in iron and for both vacancies that were checked, whose contractions came out about twice the measured ones. No compound was checked. The series' departures from straight lines depend on the k-mesh, and are unsure.", "definitions": "Strain and stress are positive in tension. The conventional cell's a lies along x and its b in the plane of x and y, and tensors are listed as xx, yy, zz, yz, xz and xy. The elastic dipole is minus the formation energy's slope in the strain, with the atoms' chemical potentials fixed. The relaxation volume is that energy's slope in the pressure, where 1 Å³ is 6.24 meV/GPa. It's the crystal's change of volume at a fixed number of sites. An atom's listed neighbours are only its nearest, and may leave out bonds that are over about a tenth longer. Under biaxial strain the crystal is a film on the named plane with a free face, and under uniaxial stress a bar along the named direction with free sides, both by linear elasticity.", "notes": [], "host_crystal": {"space_group": "Pm-3m", "a_b_c_Å": {"PBEsol": [4.071, 4.071, 4.071], "r²SCAN": [4.086, 4.086, 4.086], "RPBE": [4.138, 4.138, 4.138]}, "volume_per_atom_Å3": {"PBEsol": 16.87, "r²SCAN": 17.06, "RPBE": 17.71}, "bulk_modulus_GPa": {"PBEsol": 92, "r²SCAN": 94, "RPBE": 83}, "elastic_constants_in_PBEsol_GPa": {"C11": 192, "C12": 42, "C44": 78}}, "structure_in_PBEsol": {"point_group_within_0.04_Å": "m-3m", "in_words": "One Cd has 12 Al at 2.89 Å, and lies on a site of Sc, which in the perfect crystal has 12 neighbours at a mean 2.88 Å.", "nearest_atoms_Å": ["Cd 0.00 0.00 0.00", "Al 0.00 2.04 2.04", "Al 2.04 0.00 2.04", "Al 2.04 2.04 0.00", "Al 0.00 -2.04 -2.04", "Al -2.04 -2.04 0.00", "Al 0.00 2.04 -2.04", "Al 2.04 0.00 -2.04", "Al -2.04 0.00 2.04", "Al -2.04 2.04 0.00", "Al -2.04 0.00 -2.04", "Al 0.00 -2.04 2.04", "Al 2.04 -2.04 0.00"]}, "Bader_charges_and_volumes_in_PBEsol": "Cd -0.51 e and 20.5 Å³; the perfect host's Al -0.36 e and 18.4 Å³; the perfect host's Sc +1.09 e and 12.2 Å³", "elastic_dipole_eV": {"PBEsol": [3.6, 3.6, 3.6, 0.0, 0.0, 0.0], "r²SCAN": [3.2, 3.2, 3.2, 0.0, 0.0, 0.0], "RPBE": [3.8, 3.8, 3.8, 0.0, 0.0, 0.0]}, "relaxation_volume_Å3": {"PBEsol": 6.3, "r²SCAN": 5.4, "RPBE": 7.3}, "slopes_of_the_formation_energy": {"meV_per_%_of_biaxial_strain": {"(0 0 1)": {"PBEsol": -57, "r²SCAN": -51, "RPBE": -59}}, "meV_per_%_of_strain_under_uniaxial_stress": {"[1 0 0]": {"PBEsol": -23, "r²SCAN": -21, "RPBE": -24}}}, "agreement_of_the_methods": "Each of the defect's volumes and slopes has 3 methods. Of the 3 that aren't close to zero, they agree on every sign, and their range is a median 14% of the largest size.", "series_in_PBEsol": {"hydrostatic_pressure": {"volume_change_%": [-1.5, 0.0, 1.5], "pressure_GPa": [1.42, 0.0, -1.33], "defect": {"change_in_formation_energy_meV": [54, 0, -54], "mean_distance_from_Cd_to_its_12_nearest_Al_Å": [2.876, 2.89, 2.905]}}, "biaxial_strain_on_(0 0 1)": {"strain_%": [-2.0, -1.0, 0.0, 1.0, 2.0], "stress_GPa": [-4.75, -2.26, 0.0, 2.05, 3.88], "volume_change_per_unit_strain": 1.56, "defect": {"change_in_formation_energy_meV": [93, 52, 0, -61, -129], "mean_distance_from_Cd_to_its_12_nearest_Al_Å": [2.861, 2.876, 2.89, 2.905, 2.92]}}, "uniaxial_stress_along_[1 0 0]": {"strain_%": [-1.0, 0.0, 1.0], "stress_GPa": [-1.79, 0.0, 1.74], "volume_change_per_unit_strain": 0.64, "defect": {"change_in_formation_energy_meV": [20, 0, -26], "mean_distance_from_Cd_to_its_12_nearest_Al_Å": [2.884, 2.89, 2.896]}}}, "run_times": ["PBEsol relaxation, in the DFT code (108 atoms): 131 s on 32 vCPUs (Intel Xeon).", "PBEsol relaxation and search for lower states of the perfect supercell, in the DFT code (108 atoms): 32 s on 32 vCPUs (AMD EPYC).", "PBEsol relaxation and search for lower states, in the DFT code (108 atoms): 92 s on 32 vCPUs (AMD EPYC).", "PBEsol relaxations and searches for lower states under strain of the perfect supercell, in the DFT code, 3 runs (108 atoms): 64 to 221 s each on 32 vCPUs (AMD EPYC).", "PBEsol relaxations and searches for lower states under strain, in the DFT code, 3 runs (108 atoms): 211 to 678 s each on 32 vCPUs (AMD EPYC, AMD EPYC 9755).", "r²SCAN relaxation and search for lower states of the perfect supercell, in the DFT code (108 atoms): 53 s on 32 vCPUs (AMD EPYC).", "r²SCAN relaxation and search for lower states, in the DFT code (108 atoms): 161 s on 32 vCPUs (AMD EPYC).", "RPBE relaxation and search for lower states of the perfect supercell, in the DFT code (108 atoms): 46 s on 32 vCPUs (AMD EPYC).", "RPBE relaxation and search for lower states, in the DFT code (108 atoms): 88 s on 32 vCPUs (AMD EPYC)."]}